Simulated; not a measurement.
{"formula": "Y3Ni5Al19", "space_group": "Cmcm", "property": "electric field gradients and quadrupole couplings", "method": {"name": "r²SCAN", "program": "our DFT code", "known_error": "In our tests on 74 crystals, 83 quadrupole couplings of various elements lay typically 10% from the measured ones, and within 25% four times in five, though small ones can be far off."}, "notes": ["The gradients are for atoms at rest. Vzz is the tensor's principal value of largest size. A coupling is the size of eQVzz/h, for the isotope's tabulated quadrupole moment Q (Stone, IAEA, INDC(NDS)-0833, 2021). A site's number counts its element's sites in the structure's order."], "caution": "Some of these results are doubtful; see the notes after them.", "values": {"sites": {"Y1": {"Vzz_1e21_V_per_m2": 1.03, "asymmetry": 0.71}, "Y2": {"Vzz_1e21_V_per_m2": 3.41, "asymmetry": 0.37}, "Ni1": {"Vzz_1e21_V_per_m2": 2.95, "asymmetry": 0.2, "isotope": "61Ni", "quadrupole_coupling_size_MHz": 11.6, "highest_NQR_line_MHz": 5.82}, "Ni2": {"Vzz_1e21_V_per_m2": 1.76, "asymmetry": 0.35, "isotope": "61Ni", "quadrupole_coupling_size_MHz": 6.9, "highest_NQR_line_MHz": 3.52}, "Ni3": {"Vzz_1e21_V_per_m2": 1.08, "asymmetry": 0.42, "isotope": "61Ni", "quadrupole_coupling_size_MHz": 4.22, "highest_NQR_line_MHz": 2.17}, "Al1": {"Vzz_1e21_V_per_m2": -2.08, "asymmetry": 0.99, "isotope": "27Al", "quadrupole_coupling_size_MHz": 7.38, "highest_NQR_line_MHz": 1.96}, "Al2": {"Vzz_1e21_V_per_m2": 1.63, "asymmetry": 0.37, "Vzz_axis": "at 47° to its shortest bond (to Ni)", "isotope": "27Al", "quadrupole_coupling_size_MHz": 5.78, "highest_NQR_line_MHz": 1.69}, "Al3": {"Vzz_1e21_V_per_m2": 3.04, "asymmetry": 0.19, "Vzz_axis": "at 90° to its shortest bond (to Ni)", "isotope": "27Al", "quadrupole_coupling_size_MHz": 10.8, "highest_NQR_line_MHz": 3.21}, "Al4": {"Vzz_1e21_V_per_m2": 3.37, "asymmetry": 0.71, "Vzz_axis": "at 89° to its shortest bond (to Ni)", "isotope": "27Al", "quadrupole_coupling_size_MHz": 12.0, "highest_NQR_line_MHz": 3.32}, "Al5": {"Vzz_1e21_V_per_m2": -0.29, "asymmetry": 0.98, "isotope": "27Al", "quadrupole_coupling_size_MHz": 1.03, "highest_NQR_line_MHz": 0.272}, "Al6": {"Vzz_1e21_V_per_m2": 3.5, "asymmetry": 0.19, "Vzz_axis": "at 80° to its shortest bond (to Ni)", "isotope": "27Al", "quadrupole_coupling_size_MHz": 12.4, "highest_NQR_line_MHz": 3.69}, "Al7": {"Vzz_1e21_V_per_m2": 1.66, "asymmetry": 0.82, "Vzz_axis": "at 41° to its shortest bond (to Al)", "isotope": "27Al", "quadrupole_coupling_size_MHz": 5.89, "highest_NQR_line_MHz": 1.6}, "Al8": {"Vzz_1e21_V_per_m2": -2.31, "asymmetry": 0.2, "Vzz_axis": "at 20° to its shortest bond (to Ni)", "isotope": "27Al", "quadrupole_coupling_size_MHz": 8.2, "highest_NQR_line_MHz": 2.44}, "Al9": {"Vzz_1e21_V_per_m2": 2.11, "asymmetry": 0.36, "Vzz_axis": "at 63° to its shortest bond (to Ni)", "isotope": "27Al", "quadrupole_coupling_size_MHz": 7.49, "highest_NQR_line_MHz": 2.19}, "Al10": {"Vzz_1e21_V_per_m2": -2.73, "asymmetry": 0.12, "Vzz_axis": "towards a neighbouring Ni", "isotope": "27Al", "quadrupole_coupling_size_MHz": 9.67, "highest_NQR_line_MHz": 2.89}}}, "structure": {"cell": {"a": 4.049, "b": 15.885, "c": 26.903}, "sites": [["Y", "4c", 0, 0.1104, 0.25], ["Y", "8f", 0, 0.3332, 0.1351], ["Ni", "4c", 0, 0.4535, 0.25], ["Ni", "8f", 0, 0.1589, 0.5423], ["Ni", "8f", 0, 0.4463, 0.584], ["Al", "4c", 0, 0.3056, 0.25], ["Al", "8f", 0, 0.036, 0.6005], ["Al", "8f", 0, 0.0792, 0.7018], ["Al", "8f", 0, 0.0962, 0.0374], ["Al", "8f", 0, 0.1292, 0.1351], ["Al", "8f", 0, 0.266, 0.0284], ["Al", "8f", 0, 0.2781, 0.6932], ["Al", "8f", 0, 0.2917, 0.588], ["Al", "8f", 0, 0.4324, 0.031], ["Al", "8f", 0, 0.466, 0.6738]], "relaxed_in": "r²SCAN", "starting_structure": "a calculated one from the Materials Project"}, "ground_state": {"method": "r²SCAN", "program": "our DFT code", "energy_above_hull_meV_per_atom": 7, "magnetic_order": "none"}, "notes_on_the_results": {"notes": ["By Löwdin's projections, Al3's p orbital along the axis of Vzz holds 0.65 electrons, and the two across it 0.82 each on average; Al4's p orbital along the axis of Vzz holds 0.59 electrons, and the two across it 0.80 each on average; Al6's p orbital along the axis of Vzz holds 0.65 electrons, and the two across it 0.83 each on average. These counts move charge from anions to cations, so they compare only between sites with like neighbours, and to about 0.03 electron. In our tests such counts followed large changes of a gradient, but not always those of about 10%.", "The gradient at Ni1, Ni2 and Ni3 is less sure than the known error says. In our repeats of gradients over 0.3 × 10²¹ V/m² that passed our other checks, our DFT code's and VASP's sizes differed by over a quarter at 17 of 48 sites of Ni and 12 of 44 of Ir, against 4% of all others.", "At Y1, Y2, Ni1, Ni2 and Ni3, a coarser mesh of k-points may change the gradient by up to a quarter, or by 0.04 × 10²¹ V/m² where it is small.", "Where the asymmetry is near 1, Vzz's sign and axis say little."]}, "run_times": {"this_property": ["Our DFT code, r²SCAN single point with electric field gradients, 2 runs (54 atoms): 59 s (80 k-points) and 81 s (160 k-points) on 16 vCPUs (Intel Xeon).", "Our DFT code, r²SCAN single point (54 atoms, 96 k-points): 96 s on 16 vCPUs (Intel Xeon).", "Together these used 63 vCPU-minutes."]}}